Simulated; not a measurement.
{"formula": "Mg30NiMnO32", "space_group": "P4/mmm", "property": "relaxed structure and formation energy", "method": {"name": "r²SCAN+U (U = 2.4 eV on Ni and 1.7 eV on Mn)", "program": "dft", "known_error": "On oxides and halides with a U in our tests, it missed measured formation enthalpies by 0.03 eV per atom and volumes by 1% on average. Its competing phases and elements may have used any of our builds. Put on one zero, their energies agreed within 0.13 meV per atom in nine of ten, but about one magnetic run in fifty ended in another state."}, "notes": ["A learned potential took the relaxation's first steps, and DFT finished it. No distortion of lower symmetry was looked for, except any that an order of spins or orbitals brings, so the crystal may be unstable against one.", "The hull is built from a list of measured and predicted phases of these elements, in the same method. Most of those were relaxed by a learned potential and then loosely by DFT, which in a few left the potential's cell as it was.", "The energies of the metals with a U, and of O₂, F₂ and Cl₂, each have a shift that is fitted to measured formation enthalpies.", "A label such as Mg1 counts that element's sites, in the structure's order.", "The formation energy is relative to hcp Mg, Ni's fitted energy, Mn's fitted energy and O₂'s fitted energy.", "In our tests on oxides, the gap in r²SCAN with a U missed measured ones by 0.5 eV on average, and was about as often too wide as too narrow.", "r²SCAN+U can choose the wrong magnetic order, or give one to a crystal that really has none."], "caution": "Some of these results are doubtful; see the notes after them.", "structure": {"cell": {"a": 8.425, "c": 8.425}, "sites": [["Mg", "1a", 0, 0, 0], ["Mg", "1c", 0.5, 0.5, 0], ["Mg", "2e", 0, 0.5, 0.5], ["Mg", "2f", 0, 0.5, 0], ["Mg", "4j", 0.2498, 0.2498, 0], ["Mg", "4k", 0.2485, 0.2485, 0.5], ["Mg", "8s", 0.2494, 0, 0.2505], ["Mg", "8t", 0.2489, 0.5, 0.2491], ["Ni", "1b", 0, 0, 0.5], ["Mn", "1d", 0.5, 0.5, 0.5], ["O", "2g", 0, 0, 0.2486], ["O", "2h", 0.5, 0.5, 0.2434], ["O", "4i", 0, 0.5, 0.2493], ["O", "4l", 0.2496, 0, 0], ["O", "4m", 0.2503, 0, 0.5], ["O", "4n", 0.2491, 0.5, 0], ["O", "4o", 0.2433, 0.5, 0.5], ["O", "8r", 0.25, 0.25, 0.2504]], "relaxed_in": "r²SCAN+U (U = 2.4 eV on Ni and 1.7 eV on Mn)", "before_relaxation": {"source": "a calculated one from the Materials Project", "space_group": "P4/mmm", "cell": {"a": 8.53, "c": 8.543}, "sites": [["Mg", "1a", 0, 0, 0], ["Mg", "1c", 0.5, 0.5, 0], ["Mg", "2e", 0, 0.5, 0.5], ["Mg", "2f", 0, 0.5, 0], ["Mg", "4j", 0.2501, 0.2501, 0], ["Mg", "4k", 0.2494, 0.2494, 0.5], ["Mg", "8s", 0.2499, 0, 0.2503], ["Mg", "8t", 0.2504, 0.5, 0.2497], ["Ni", "1b", 0, 0, 0.5], ["Mn", "1d", 0.5, 0.5, 0.5], ["O", "2g", 0, 0, 0.2486], ["O", "2h", 0.5, 0.5, 0.2423], ["O", "4i", 0, 0.5, 0.2504], ["O", "4l", 0.2498, 0, 0], ["O", "4m", 0.2516, 0, 0.5], ["O", "4n", 0.2492, 0.5, 0], ["O", "4o", 0.2467, 0.5, 0.5], ["O", "8r", 0.2499, 0.2499, 0.2505]]}}, "values": {"formation_energy_eV_per_atom": -2.954, "energy_above_hull_meV_per_atom": 5, "band_gap_eV": 2.94, "density_g_per_cm3": 3.76, "volume_Å3_per_atom": 9.35, "magnetic_order": "ferrimagnetic", "kind_of_order_is_decided_in_this_method": false, "net_moment_μB_per_formula_unit": 3.0, "dimensions_of_bonding": 3, "is_polar": false, "nearest_neighbours_Å": {"Mg–O": 2.05, "Ni–O": 2.11, "Mn–O": 2.16}, "neighbours": {"Mg1, Mg2, Mg3, Mg4, Mg5, Mg6, Mg7 and Mg8": "6 O at 2.05 to 2.12 Å [MgO₆ octahedron]", "Ni": "6 O (4 at 2.11 and 2 at 2.12 Å) [NiO₆ octahedron]", "Mn": "6 O at 2.16 Å [MnO₆ octahedron]", "O1 and O5": "5 Mg at 2.09 to 2.10 Å and 1 Ni at 2.11 to 2.12 Å", "O2 and O7": "5 Mg at 2.05 to 2.12 Å and 1 Mn at 2.16 Å", "O3, O4, O6 and O8": "6 Mg at 2.10 to 2.11 Å"}, "shortest_distances_of_other_pairs_Å": {"Mg–Ni": 2.96, "Mg–Mg": 2.97, "Mg–Mn": 2.99}, "lowest_mixture_of_other_formulas": [{"formula": "MgO", "space_group": "Fm-3m", "share_of_atoms": 0.875, "formation_energy_eV_per_atom": -3.047, "structure_is_from": "the Materials Project"}, {"formula": "Mg3NiO4", "space_group": "Pm-3m", "share_of_atoms": 0.083, "formation_energy_eV_per_atom": -2.607, "structure_is_from": "the Materials Project"}, {"formula": "Mn3O4", "space_group": "I4_1/amd", "share_of_atoms": 0.036, "formation_energy_eV_per_atom": -2.061}, {"formula": "Ni", "share_of_atoms": 0.005}], "energy_above_that_mixture_meV_per_atom": 5}, "notes_on_the_results": {"notes": ["Through its 6 O, each Mg shares edges with 10 to 12 Mg, 0 to 1 Ni and 0 to 1 Mn, and corners with 2 to 6 Mg (Mg–O–Mg 177 to 180°), 0 to 2 Ni and 0 to 2 Mn. Through its 6 O, Ni shares edges with 12 Mg, and corners with 6 Mg. Through its 6 O, Mn shares edges with 12 Mg, and corners with 6 Mg.", "The lowest calculated mixture of competing phases rests on the fitted energy of Ni, with which that metal's compounds are usually off by 0.1 eV for each of its atoms, and seldom by over 0.3. Alloys and other metal-rich compounds of Ni are left out in r²SCAN+U, and one of them might lower the mixture.", "The magnetic order is undecided, since the lowest states are too close to rank with confidence.", "Occupations of the d shells' natural orbitals, out of 1 for each spin, with U = 1.7 eV on Mn and 2.4 eV on Ni: Ni, majority 1.00 × 5 and minority 1.00 × 3, 0.16, 0.15; Mn, majority 1.00 × 4, 0.99 and minority 0.11 × 2, 0.04 × 3.", "Whether the band gap is direct is left open, since the calculated cell is nearly 32 copies of a smaller one, whose bands it folds together."]}, "run_times": {"relaxation_and_ground_state": ["The learned potential PET-OMat, first guess at the structure, which DFT may not use (64 atoms): 14 s on 4 vCPUs (AMD EPYC).", "r²SCAN+U single point, 12 runs (spin-polarised): from 10 s (64 atoms, 3×3×3 k-mesh, light settings) to 2.0 min (128 atoms, 75 k-points) on 16 vCPUs (Intel Xeon), summing to 9.3 min.", "r²SCAN+U relaxation (64 atoms, 3×3×3 k-mesh, spin-polarised, 5 steps): 33 s on 16 vCPUs (Intel Xeon).", "r²SCAN+U single point with band energies, 3 runs (64 atoms, 150 k-points, spin-polarised): from 1.9 min (bands at 53 k-points) to 3.2 min (bands at 65 k-points) on 16 vCPUs (Intel Xeon), summing to 7.7 min.", "Together these used 4.7 vCPU-hours."]}}